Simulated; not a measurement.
{"formula": "Cs2RbCuF6", "space_group": "Fm-3m", "property": "effective masses", "method": {"name": "r²SCAN without spin–orbit coupling or phonons, as the bare bands' conductivity masses, averaged over each edge's carriers at 300 K", "program": "The DFT code and BoltzTraP2 26.3.1"}, "notes": ["The distance to the next band is the least at one k-point, among the states within 0.1 eV of the edge.", "The masses are averaged over magnetic domains.", "The moments are held in their order, which a real crystal may have lost at 300 K. Another order, even of nearly the same energy, can halve or double a heavy mass.", "Values are capped at 50 mₑ. A heavier mass is only rough, and the interpolation's noise can make it far too light.", "The remaining notes are on the crystal's structure and ground state.", "r²SCAN can choose the wrong magnetic order, or give one to a crystal that really has none."], "caution": "Some of these results are doubtful; see the notes after them.", "values": {"electron_mass_mₑ": "over 50", "electron_density_of_states_mass_mₑ": 39, "effective_density_of_conduction_states_at_300_K_per_cm3": 6e+21, "distance_to_the_next_conduction_band_of_its_spin_eV": 0.0, "hole_mass_mₑ": "over 50", "hole_density_of_states_mass_mₑ": 40, "effective_density_of_valence_states_at_300_K_per_cm3": 6.4e+21, "distance_to_the_next_valence_band_of_its_spin_eV": 0.0}, "structure": {"cell": {"a": 9.117}, "sites": [["Cs", "8c", 0.25, 0.25, 0.25], ["Rb", "4a", 0, 0, 0], ["Cu", "4b", 0.5, 0.5, 0.5], ["F", "24e", 0.2918, 0, 0]], "relaxed_in": "r²SCAN", "starting_structure": "a calculated one from the Materials Project"}, "ground_state": {"method": "r²SCAN", "program": "dft", "energy_above_hull_meV_per_atom": 0, "magnetic_order": "antiferromagnetic"}, "notes_on_the_results": {"notes": ["Electrons: 400 mₑ in all directions. Their density-of-states mass, with all bands and valleys, is 38.7 mₑ. At the edge's own wavevector, the next band of its spin lies 0.03 eV higher. Among the states within 0.1 eV of the edge, that vertical distance falls to zero.", "Holes: 140 mₑ in all directions. Their density-of-states mass, with all bands and valleys, is 40.1 mₑ. At the edge's own wavevector, the next band of its spin lies 0.02 eV lower. Among the states within 0.1 eV of the edge, that vertical distance falls to zero.", "The gap of these bands, 2.33 eV, is well under HSE06's, 4.33, but HSE06 can overstate the gaps of such compounds, so either may be the nearer.", "The magnetic cell is twice as large as the crystal's primitive cell. That folds the bands, so the next band can be the same one, brought from another wavevector.", "The interpolation failed our checks on a uniform k-mesh of 196 points, so these masses are from one of 500, with any finer points near the band edges.", "The remaining notes are on the crystal's structure and ground state.", "Without a U, the gap in r²SCAN of a compound with moments on an open d shell can be several times too narrow."], "on_the_method": {"known_error": "We have no test on magnets or on bands as narrow as its electrons' and holes', whose masses depend strongly on the functional, and whose real carriers often hop as small polarons."}}, "run_times": {"this_property": ["r²SCAN single point with band energies, 9 runs (20 atoms, 108 k-points, spin-polarised): from 13 s (bands at 1 k-point) to 1.8 min (bands at 320 k-points) on 16 vCPUs, summing to 5.9 min.", "BoltzTraP2, band interpolation and Boltzmann transport, 2 runs (20 atoms, 8 bands): 4 s (28 irreducible k-points) and 4 s (63 irreducible k-points) on 4 vCPUs (AMD EPYC).", "Together these used 94 vCPU-minutes."]}}